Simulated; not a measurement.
{"title": "Further dissociation, on bare Al(111): first TiCl₄ dissociates at its bond to Cl; and in this step the fragment gives Cl to the face", "sort": "further dissociation", "process": "Steps of this sort occur in chemical vapour and atomic layer deposition. These molecules and this surface are one of many combinations that were calculated for comparison, and need not be a working process.", "equation": "TiCl₃* → TiCl₂* + Cl*", "notation": "A star marks what is bound to the surface.", "surface": "bare Al(111), carrying the product of TiCl₄ → TiCl₃* + Cl*. Its Ti atom is bonded to three Al of the face's own", "molecules": ["TiCl₄, titanium tetrachloride"], "series": [{"series": "on several surfaces: first TiCl₄ dissociates at its bond to Cl; and in this step the fragment gives Cl to the face", "what_changes": "the surface", "here": "bare Al(111)"}, {"series": "on bare Al(111): first TiL₄ dissociates at its bond to L; and in this step the fragment gives L to the face", "what_changes": "the ligand L", "here": "Cl"}, {"series": "on bare Al(111): TiCl₄ loses one Cl after another, the first as it arrives from the gas", "what_changes": "the number of ligands already lost", "here": 1}], "method": {"slab": "The slab was cut from the bulk crystal, with 4 atomic layers. The lowest 2 are held at the bulk's places. The cell has r²SCAN+rVV10's own lattice constants. For this record DFT relaxed all but the 32 held atoms of the slab's 69 (Al₆₄TiCl₄), in a periodic cell of 11.28 by 11.28 Å at 120° (1.10 nm²) that is 22.5 Å high.", "dft": "Plane-wave PAW DFT in our DFT code, with a cutoff of 510 eV (around which the plane waves fade out), a 3×3 mesh of k-points centred on Γ, Gaussian smearing of 0.2 eV and a dipole correction. Structures were converged on r²SCAN+rVV10's own forces, to 0.03 eV/Å unless a doubt says otherwise, by our optimiser, in which a learned potential only chooses the next point. Each energy is then a single point with a search for lower electronic states, magnetic ones included. The values in rev-vdW-DF2 and RPBE are such single points on r²SCAN+rVV10's structures, and not those methods' own minima or saddles. RPBE has no dispersion term, so can put a state that dispersion binds, as it does a large adsorbed molecule, far too high.", "search": "Paths were searched with the potential PET-MAD (PET-MAD-S 1.6, learned from r²SCAN without spin), with D3(BJ) added. From 9 choices of reacting atoms it relaxed 216 poses with the bonds half made, tried to climb from 32 of them to saddles, and drove the bonds from 20 other starts, and found 34 paths, repeats included. The choices were of these sorts: towards an Al atom bonded to several Al and one Ti; towards an Al atom bonded to several Al; towards an Al atom bonded to several Al and one Cl. A second learned potential made 146 further searches for saddles. The path that is given began as the second potential's proposal. 10 of the lowest paths were then tried in DFT. The record gives one that runs downhill from the gas if there is one, and otherwise the lowest, preferring those without side reactions. Each saddle has a negative curvature in DFT, and was followed down on both sides. A lower path, or another reaction altogether, may exist.", "zero_point_terms": "They are harmonic, from the vibrations of 8 atoms at and around the reacting bonds, with all the others held. Each is for r²SCAN+rVV10's own states, and needn't suit a method whose value is between others.", "warnings": "The optimiser's points go through the program's interface for dynamics, which can warn of a trajectory's energy whenever the search jumps to an unrelated structure. A real change of electronic state at a given structure shows against its single point, and is then listed as a doubt."}, "known_errors": ["This sort of step hasn't been checked against measurements. Where 17 of our saddles' energies from the gas were set against experiments, mostly for small molecules on silicon and metals, r²SCAN+rVV10 was off by 0.38 eV on average (70% of their mean size), and too low in 16. On the same structures the error was 0.30 eV (55%) in rev-vdW-DF2, 0.28 eV (51%) in RPBE.", "In 97 random steps of this kind, searched with one potential, a second search with twice the tries found a path more than 0.1 eV lower, or one with no barrier, in 16, where barriers averaged 0.9 eV. Three slower ones hadn't ended, and neither search can find a mechanism that wasn't among its routes.", "On our structures, mostly of non-metals, VASP's single points repeated 133 of r²SCAN+rVV10's barriers to 0.008 eV on average (1% of their mean size), and 159 reaction energies to 0.012 eV (1%). A finer k-mesh moved such values by under 0.01 eV on average (under 1%), and by 0.17 eV at most.", "Energies are electronic ones, extrapolated to no smearing, with no zero-point, thermal or entropy terms and no spin–orbit coupling. They hold for this slab and coverage, and the slab's size wasn't varied for this case."], "doubts": ["Some of these results are doubtful; see the notes after them."], "reacting_bonds": {"site_and_mechanism": "towards an Al atom bonded to several Al and one Ti (as the search began, since a pair that it drew together doesn't meet on the path)", "bonds_to_break": ["Ti65–Cl69"], "pairs_that_the_search_drew_together": ["Cl69–Al50"]}, "outcome": "One saddle was found on the path.", "values": [{"quantity": "barrier", "definition": "The energy of the saddle less that of the path's start.", "eV": {"r²SCAN+rVV10": 0.52, "rev-vdW-DF2": 0.52, "RPBE": 0.48}, "agreement": "The slab's 2 methods with dispersion span 0.00 eV, or 0% of r²SCAN+rVV10's value.", "zero_point_term_to_add_eV": {"r²SCAN+rVV10": -0.01}}, {"quantity": "reverse barrier", "definition": "The energy of the saddle less that of the path's end.", "eV": {"r²SCAN+rVV10": 0.02, "rev-vdW-DF2": 0.0, "RPBE": 0.03}, "agreement": "The slab's 2 methods with dispersion span 0.02 eV.", "zero_point_term_to_add_eV": {"r²SCAN+rVV10": -0.01}}, {"quantity": "reaction energy", "definition": "The energy of the path's end less that of the surface before the step. It's negative where the step releases energy. The product is the minimum in which this path ends, and may not be the lowest.", "eV": {"r²SCAN+rVV10": 0.47, "rev-vdW-DF2": 0.52, "RPBE": 0.4}, "agreement": "The slab's 2 methods with dispersion agree on the sign, and span 0.05 eV, or 11% of r²SCAN+rVV10's value. RPBE, without dispersion, has the same sign as r²SCAN+rVV10.", "zero_point_term_to_add_eV": {"r²SCAN+rVV10": 0.0}}], "rate_constants": {"about": "log₁₀ of rates in s⁻¹ over one saddle at one site, by harmonic transition-state theory. Each takes its method's energies, and r²SCAN+rVV10's quantum vibrations of the atoms that the zero-point terms cover, with those under 50 cm⁻¹ raised to that. The spread is that of the methods with dispersion. It isn't the whole error, since tunnelling, other paths, anharmonic motion and the other atoms' entropy are left out. None is given where a barrier is too low for the theory, or from a molecule that the method binds by under 3kT. They haven't been checked against measurements, and aren't rates of growth or etching.", "tables": [{"of": "From the path's start over the saddle.", "rates": [{"celsius": 100, "log10_per_second": {"r²SCAN+rVV10": 5.6, "rev-vdW-DF2": 5.7, "RPBE": 6.2}, "spread_in_decades": 0.1}, {"celsius": 200, "log10_per_second": {"r²SCAN+rVV10": 7.1, "rev-vdW-DF2": 7.2, "RPBE": 7.6}, "spread_in_decades": 0.1}, {"celsius": 300, "log10_per_second": {"r²SCAN+rVV10": 8.1, "rev-vdW-DF2": 8.1, "RPBE": 8.4}, "spread_in_decades": 0.0}, {"celsius": 400, "log10_per_second": {"r²SCAN+rVV10": 8.8, "rev-vdW-DF2": 8.8, "RPBE": 9.1}, "spread_in_decades": 0.0}]}]}, "notes": ["A separate search over sites and conformers found no product of this equation alone that lies more than 0.05 eV below this path's."], "states": {"about": "All of these are r²SCAN+rVV10's, unless a key names another method. An atom's number is its place in the cell, and a bonded neighbour is any atom within about 1.3 times the sum of the covalent radii, which at a saddle can be a mere contact. Energies count from the surface before the step, with any arriving gas far away. An imaginary wavenumber is from DFT's curvature along a direction that the optimiser's model gave, so its size is a lower limit. Bader's charges are left out where their basins were doubtful, and on a slab with covalent bonds between like atoms, where their signs can mislead. Löwdin's are on another scale, and are too positive by the electrons that their orbitals miss, as their mean shows. Atoms' moments are Hirshfeld's. A d band's centre is taken from 10 eV below the Fermi level to 5 eV above. The dipole is the whole cell's, and is positive where its positive end is on top.", "in_order": [{"state": "the surface before the step", "is": "a minimum", "energy_eV": 0.0, "lengths_Å": {"Ti65–Cl69": 2.37, "Cl69–Al50": 3.49}, "bonded_neighbours_Å": {"Al50": "9 Al at 2.67 to 2.91, Ti65 2.71", "Ti65": "Cl67 2.23, Cl68 2.37, Cl69 2.37, Al50 2.71, Al55 2.79, Al54 2.79", "Cl69": "Ti65 2.37, Al51 2.49"}, "loewdin_charges_e": {"Al50": -0.14, "Ti65": 0.97, "Cl69": -0.23, "mean of all atoms": 0.05}, "work_function_eV": 4.9, "d_band_centres_from_the_fermi_level_eV": {"Ti65": 0.16}, "dipole_e_Å": -0.5}, {"state": "the path's start", "is": "a minimum", "energy_eV": -0.03, "lengths_Å": {"Ti65–Cl69": 2.23, "Cl69–Al50": 3.5}, "bonded_neighbours_Å": {"Al50": "9 Al at 2.73 to 2.95, Ti65 2.76", "Ti65": "Cl69 2.23, Cl67 2.24, Cl68 2.36, Al50 2.76, Al54 2.76, Al55 2.93", "Cl69": "Ti65 2.23"}, "loewdin_charges_e": {"Al50": -0.1, "Ti65": 0.99, "Cl69": -0.29, "mean of all atoms": 0.05}, "work_function_eV": 5.05, "dipole_e_Å": -0.59, "other_bonds_since_the_reactants": "Al51–Cl69 parted"}, {"state": "the saddle", "is": "a saddle", "energy_eV": 0.49, "lengths_Å": {"Ti65–Cl69": 3.36, "Cl69–Al50": 3.51}, "imaginary_wavenumber_per_cm": 61, "bonded_neighbours_Å": {"Al50": "Ti65 2.61, 9 Al at 2.64 to 3.01", "Ti65": "Cl67 2.25, Cl68 2.37, Al50 2.61, Al54 2.73, Al55 2.91, Al49 3.18", "Cl69": "Al62 2.23"}, "loewdin_charges_e": {"Al50": -0.15, "Ti65": 0.95, "Cl69": -0.31, "mean of all atoms": 0.05}, "moments_muB": {"cell": 1.14, "Al50": 0.05, "Ti65": 1.05, "Cl69": 0.02}, "work_function_eV": 5.03, "dipole_e_Å": -0.59, "other_bonds_since_the_reactants": "Al62–Cl69 formed, and Al51–Cl69 parted"}, {"state": "the path's end", "is": "a minimum", "energy_eV": 0.47, "lengths_Å": {"Ti65–Cl69": 3.99, "Cl69–Al50": 3.7}, "bonded_neighbours_Å": {"Al50": "Ti65 2.64, 9 Al at 2.68 to 3.05", "Ti65": "Cl67 2.24, Cl68 2.34, Al50 2.64, Al54 2.66, Al55 2.91, Al49 3.16", "Cl69": "Al62 2.19"}, "loewdin_charges_e": {"Al50": -0.14, "Ti65": 0.94, "Cl69": -0.31, "mean of all atoms": 0.05}, "moments_muB": {"cell": 1.03, "Al50": 0.04, "Ti65": 1.01, "Cl69": 0.01}, "work_function_eV": 5.07, "dipole_e_Å": -0.61, "other_bonds_since_the_reactants": "Al62–Cl69 formed, and Al51–Cl69 parted"}]}, "structures": {"about": "Positions in Å of the reacting groups and the atoms that hold them, with the vacuum along +z. The slab is periodic in its plane, so two bonded atoms may be printed a cell apart. The minima and saddles are r²SCAN+rVV10's.", "the path's start": "Al49 5.63 -3.16 13.18; Al50 4.16 -0.80 12.78; Al54 7.11 -0.80 12.78; Al55 5.65 1.57 12.94; Al62 1.38 -0.82 12.87; Ti65 5.62 -0.43 15.09; Cl67 7.50 0.36 16.02; Cl68 5.56 -2.75 15.55; Cl69 3.81 0.48 16.02", "the saddle": "Al49 5.62 -3.14 13.18; Al50 4.14 -0.82 12.63; Al54 7.13 -0.78 12.93; Al55 5.65 1.58 12.94; Al62 1.41 -0.82 13.27; Ti65 5.31 -0.51 14.94; Cl67 5.46 1.42 16.07; Cl68 5.44 -2.79 15.58; Cl69 1.99 -0.81 15.42", "the path's end": "Al49 5.63 -3.13 13.17; Al50 4.12 -0.80 12.73; Al54 7.16 -0.79 12.86; Al55 5.65 1.58 12.93; Al62 1.37 -0.82 13.24; Ti65 5.53 -0.52 14.94; Cl67 5.57 1.39 16.11; Cl68 5.49 -2.77 15.60; Cl69 1.58 -0.82 15.42"}, "notes_on_the_results": {"doubts": ["Another proposed path, which might be lower, came to nothing in DFT. Both ends fall with no barrier to a lower minimum between them."]}, "run_times": ["search for the lowest product with the learned potential PET-MAD and D3(BJ), 2 runs (69 atoms): 264 to 349 s each on 16 vCPUs (AMD EPYC).", "first guesses at the step's saddles with the learned potential PET-MAD and D3(BJ), 2 runs (69 atoms): 290 to 350 s each on 16 vCPUs (AMD EPYC).", "relaxations with a learned potential, and not DFT, 2 runs (69 atoms): 6 to 24 s each on one shared H100.", "checks of the proposed structures with the learned potential PET-MAD and D3(BJ), 3 runs (69 atoms): 24 to 73 s each on 8 vCPUs (AMD EPYC, Intel Xeon).", "r²SCAN+rVV10 relaxation in our DFT code, with the learned potential PET-MAD choosing the steps, 14 runs (64 to 69 atoms): 23 to 803 s each on 16 vCPUs (AMD EPYC, Intel Xeon).", "r²SCAN+rVV10 single point in our DFT code, with a search for lower electronic states, 20 runs (64 to 69 atoms): 84 to 527 s each on 16 vCPUs (AMD EPYC, AMD EPYC 9755, Intel Xeon, Intel Xeon 6975P-C).", "r²SCAN+rVV10 relaxation of a molecule in our DFT code, with the learned potential PET-MAD choosing the steps (5 atoms): 15 s on 8 vCPUs (AMD EPYC).", "r²SCAN+rVV10 single point of a molecule in our DFT code, with a search for lower electronic states (5 atoms): 28 s on 8 vCPUs (AMD EPYC).", "search for the step's paths with the learned potential PET-MAD and D3(BJ) (69 atoms): 2,554 s on 16 vCPUs (AMD EPYC).", "searches for saddles and their ends with a learned potential, and not DFT, 3 runs (69 atoms): 5 to 35 s each on one shared H100.", "turning groups about their bonds, with no energies: 2 s on 4 vCPUs (AMD EPYC).", "r²SCAN+rVV10 search for saddles and their ends in our DFT code, with the learned potential PET-MAD choosing the steps, 2 runs (69 atoms): 1,688 to 28,627 s each on 16 vCPUs (Intel Xeon).", "rev-vdW-DF2 single point in our DFT code, with a search for lower electronic states (69 atoms): 73 s on 16 vCPUs (AMD EPYC).", "RPBE single point in our DFT code, with a search for lower electronic states (69 atoms): 89 s on 16 vCPUs (Intel Xeon 6975P-C).", "rev-vdW-DF2 single points on 3 structures in our DFT code, with a search for lower electronic states (69 atoms): 236 s on 16 vCPUs (AMD EPYC).", "RPBE single points on 3 structures in our DFT code, with a search for lower electronic states (69 atoms): 506 s on 16 vCPUs (Intel Xeon).", "r²SCAN+rVV10 force constants by finite differences in our DFT code, 4 runs (69 atoms): 576 to 3,608 s each on 16 vCPUs (AMD EPYC, Intel Xeon)."]}